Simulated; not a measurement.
{"formula": "Li9Al4Sn5", "space_group": "P-3m1", "property": "surface energy and work function", "of": {"face": "(1 0 -1 0)", "termination": "Li3AlSn2, with Li3Al2Sn at 1.34 Å beneath it as cut"}, "method": {"name": "r²SCAN on a slab", "program": "dft", "known_error": "In our r²SCAN tests, work functions were 0.2 eV too low on average and up to 0.7 (37 faces of 16 crystals), and five elements' mean surface energies within 21% of measurement; compounds' are untested."}, "notes": ["The surface stress is rough: in our test on one face of a metal, it went from 0.8 to 1.9 N/m with the mesh and the thickness.", "The cut breaks 16.2 Li–Sn (2.85 to 3.53 Å), 11.6 Li–Al (2.91 to 3.36 Å), 7.0 Al–Sn (2.75 to 2.88 Å) and 7.0 Li–Li (2.76 to 2.99 Å) bonds per nm², for the two new faces together.", "The slab is bare and stoichiometric. A learned potential (PET-OMat) chose its cut and starting positions, from which r²SCAN relaxed it, with its middle held. A reconstruction may have been missed, and no other thickness was tried.", "The values leave out spin–orbit coupling."], "caution": "Some of these results are doubtful; see the notes after them.", "values": {"surface_energy_J_per_m2": 0.52, "work_function_eV": 3.51, "tensile_surface_stress_averaged_over_directions_N_per_m": 0.9, "outer_atoms_move_out_from_slab_middle_A": {"Li": {"least": -0.68, "greatest": 0.13}, "Al": -0.14, "Sn": 0.05}}, "structure": {"cell": {"a": 4.646, "c": 18.578}, "sites": [["Li", "1a", 0, 0, 0], ["Li", "2c", 0, 0, 0.1627], ["Li", "2d", "1/3", "2/3", 0.2334], ["Li", "2d", "1/3", "2/3", 0.4112], ["Li", "2d", "1/3", "2/3", 0.5548], ["Al", "2c", 0, 0, 0.3421], ["Al", "2d", "1/3", "2/3", 0.0612], ["Sn", "1b", 0, 0, 0.5], ["Sn", "2d", "1/3", "2/3", 0.7142], ["Sn", "2d", "1/3", "2/3", 0.9067]], "relaxed_in": "r²SCAN", "starting_structure": "a calculated one from the Open Quantum Materials Database", "slab": {"atoms": 54, "thickness_A": 12.1, "surface_cell": {"a": 4.65, "b": 18.58, "gamma": 90.0}}}, "ground_state": {"method": "r²SCAN", "program": "dft", "energy_above_hull_meV_per_atom": 112, "magnetic_order": "none"}, "notes_on_the_results": {"notes": ["Relaxing moves Li atoms by up to 2.4 Å, so the values are of a face that has rearranged, and may no longer end as it was cut.", "Relaxed in a learned potential, the crystal itself gains a little by distorting, which may have lowered this surface energy by up to 0.03 J/m²."]}, "run_times": {"this_property": ["The learned potential PET-OMat, first guess at the structure, which DFT may not use (18 atoms): 10 s on 4 vCPUs (Intel Xeon).", "The learned potential PET-OMat, screening and relaxations of candidate slabs, 4 runs: from 2.7 min (at most 112 atoms, 1 face) to 10 min (at most 112 atoms, 13 faces) on 16 vCPUs (AMD EPYC), summing to 19 min.", "r²SCAN relaxation in a fixed cell, 6 runs (cell with vacuum): from 21 s (18 atoms, 64 k-points, 5 steps) to 8.2 min (108 atoms, 8 k-points, 11 steps) on 16 vCPUs, summing to 18 min.", "r²SCAN single point, 11 runs: from 13 s (18 atoms, 144 k-points, cell with vacuum) to 3.2 min (108 atoms, 18 k-points, cell with vacuum) on 16 vCPUs, summing to 13 min.", "Together these used 14 vCPU-hours.", "These runs were for 6 cuts of its faces together."]}}